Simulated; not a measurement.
{"material": "amorphous Si₀.₅Ti₀.₅O₁.₂₂N₀.₅₂ on InGaP₂", "family": "amorphous insulators on silicon, germanium and other cubic channels", "design": {"channel": "InGaP2", "host": "Ti", "guest": "Si", "share": 0.5, "nitrogen": 0.3}, "what": "one cell of amorphous Si₀.₅Ti₀.₅O₁.₂₂N₀.₅₂", "formula": "Ti21N22O51Si21", "method": "Quenched from the melt with the learned potential PET-MAD, which also gave the vibrations, and relaxed with its cell in r²SCAN (our DFT code). The gap with vibrations is from one snapshot, so its difference from the gap at rest is noisy. A gap is at Γ. It passes over one filled level for every 20 anions, and up to as many empty ones that are spread over fewer than ten atoms. The optical permittivity is from r²SCAN in VASP.", "check_against_measurements": {"summary": "This method failed its check, against internal photoemission from one group on 12 channels and photoemission from seven groups on silicon. Between channels, a change in the insulator's conduction edge over the channel's valence edge was 0.68 eV off (root mean square), where 0.5 was allowed and predicting no change gives 0.70. A change of insulator was 0.69 eV off for electrons, against 0.64, and 0.87 for holes, against 0.92. Without silica, both were about twice as far off as predicting no change. Against internal photoemission, the conduction edges of insulators other than silica lay 0.5 eV too low on silicon, on average, and 0.5 eV too high on germanium. Barriers for holes were 0.7 eV too high on average, and Al₂O₃'s and HfO₂'s on silicon 0.9 to 2.3 eV too high. Nine of the alloy channels weren't compared, SiGe among them. The channel's gap, which the barrier for electrons subtracts, is unchecked, as are the density, the permittivity and the bonds.", "properties": {}}, "caveats": ["By our own rule, a cell is partly crystallised if its cations' strongest Bragg peak is over half a perfect crystal's. Glassy ones have 0.15 to 0.4 of it, and some lie between.", "The hybrid's gaps of these glasses can miss those of real films by about 2 eV either way. Silica's is 9.9 eV against a measured 8.9 (Afanas'ev and Stesmans, 2000)."], "quench_ps": 14.4, "partly_crystallised": false, "density_g_cm3": 2.753, "optical_permittivity_zz": 3.607, "gap_ev": {"r2scan": 2.796, "hse06": 3.879, "dielectric_dependent_pbe0": 4.886, "dielectric_dependent_pbe0_with_vibrations": 4.673}, "cations": {"Si": {"anions_around": 4.0, "median_bond_angstrom": 1.652}, "Ti": {"anions_around": 4.571, "median_bond_angstrom": 1.895}}, "largest_force_left_ev_angstrom": 0.03, "structure_from_learned_potential": {"lattice_angstrom": [[11.766, 0.0, 0.0], [0.0, 11.766, 0.0], [0.0, 0.0, 11.766]], "sites_fractional": [["Ti", 0.7958, 0.4864, 0.6077], ["Si", 0.7356, 0.8822, 0.1345], ["Si", 0.9027, 0.2091, 0.0488], ["Si", 0.0454, 0.2434, 0.2767], ["Ti", 0.3926, 0.2385, 0.4543], ["O", 0.219, 0.939, 0.3778], ["O", 0.0896, 0.5196, 0.4438], ["N", 0.4575, 0.9382, 0.7501], ["Ti", 0.0199, 0.5416, 0.6959], ["O", 0.3222, 0.7403, 0.7381], ["O", 0.6049, 0.7688, 0.3723], ["N", 0.053, 0.005, 0.5144], ["Si", 0.1347, 0.9143, 0.594], ["O", 0.6364, 0.2795, 0.642], ["O", 0.4551, 0.0407, 0.9993], ["O", 0.9432, 0.2877, 0.3561], ["O", 0.0999, 0.8036, 0.1157], ["O", 0.6653, 0.7735, 0.7725], ["O", 0.9234, 0.582, 0.5674], ["Si", 0.1012, 0.0152, 0.3765], ["O", 0.2142, 0.0259, 0.1529], ["Ti", 0.3481, 0.7091, 0.5712], ["Si", 0.0711, 0.6995, 0.2044], ["Si", 0.512, 0.2757, 0.7052], ["O", 0.4488, 0.6832, 0.2413], ["O", 0.42, 0.2205, 0.6137], ["Ti", 0.8393, 0.6523, 0.4346], ["N", 0.1087, 0.0325, 0.968], ["O", 0.2606, 0.096, 0.7891], ["Si", 0.2656, 0.3328, 0.2055], ["O", 0.6615, 0.0599, 0.6477], ["Ti", 0.1548, 0.7662, 0.7583], ["Ti", 0.6448, 0.9273, 0.7355], ["O", 0.2947, 0.3525, 0.4724], ["O", 0.5967, 0.2156, 0.0044], ["N", 0.0201, 0.1656, 0.7427], ["N", 0.4863, 0.178, 0.806], ["Ti", 0.4716, 0.8904, 0.0454], ["N", 0.0565, 0.6552, 0.7911], ["Ti", 0.6342, 0.6952, 0.6398], ["O", 0.4829, 0.4063, 0.7376], ["Ti", 0.6914, 0.5547, 0.9204], ["N", 0.0874, 0.9126, 0.7302], ["Si", 0.5068, 0.0231, 0.3448], ["Ti", 0.1574, 0.4034, 0.5213], ["N", 0.8432, 0.1858, 0.5554], ["O", 0.768, 0.0042, 0.205], ["O", 0.7526, 0.1974, 0.3432], ["N", 0.4901, 0.6275, 0.6526], ["Ti", 0.1138, 0.0487, 0.812], ["Si", 0.525, 0.7937, 0.2631], ["O", 0.8079, 0.5922, 0.2892], ["O", 0.5405, 0.5668, 0.8907], ["N", 0.0077, 0.1924, 0.1465], ["O", 0.078, 0.2734, 0.5379], ["O", 0.7849, 0.2074, 0.7787], ["Si", 0.8312, 0.2677, 0.4342], ["Ti", 0.5136, 0.2713, 0.2532], ["O", 0.642, 0.032, 0.8896], ["O", 0.6791, 0.5367, 0.7417], ["N", 0.8302, 0.7901, 0.1872], ["O", 0.0048, 0.9743, 0.2898], ["O", 0.6975, 0.4095, 0.9586], ["N", 0.9007, 0.4326, 0.7312], ["N", 0.5623, 0.12, 0.2479], ["Ti", 0.1457, 0.6617, 0.4266], ["O", 0.393, 0.837, 0.4974], ["O", 0.4483, 0.9085, 0.2931], ["Si", 0.6973, 0.082, 0.2954], ["Ti", 0.3871, 0.0754, 0.7123], ["Si", 0.3257, 0.9546, 0.466], ["N", 0.6424, 0.9919, 0.3963], ["O", 0.8541, 0.0975, 0.9796], ["N", 0.8149, 0.8169, 0.4381], ["O", 0.2454, 0.2696, 0.0852], ["O", 0.3381, 0.8531, 0.098], ["O", 0.7913, 0.2685, 0.1063], ["Si", 0.8399, 0.6467, 0.1643], ["Ti", 0.3328, 0.5908, 0.2897], ["Si", 0.3791, 0.8374, 0.8236], ["Ti", 0.1506, 0.1383, 0.0771], ["O", 0.1536, 0.4646, 0.6615], ["N", 0.1702, 0.769, 0.571], ["O", 0.8007, 0.9552, 0.7896], ["O", 0.1222, 0.1474, 0.3435], ["O", 0.3354, 0.4505, 0.2129], ["N", 0.3061, 0.6139, 0.4518], ["N", 0.407, 0.0697, 0.4367], ["O", 0.2643, 0.9864, 0.5892], ["O", 0.7898, 0.3899, 0.4835], ["O", 0.948, 0.2935, 0.9482], ["N", 0.1934, 0.6473, 0.26], ["Si", 0.678, 0.8609, 0.4472], ["Si", 0.7793, 0.0027, 0.9151], ["Si", 0.5321, 0.5331, 0.7527], ["Ti", 0.1957, 0.9049, 0.0499], ["N", 0.0106, 0.7332, 0.3392], ["O", 0.7676, 0.8987, 0.0029], ["O", 0.9756, 0.6194, 0.1404], ["O", 0.3567, 0.2469, 0.275], ["N", 0.7199, 0.6119, 0.5303], ["N", 0.5965, 0.8427, 0.1454], ["O", 0.5237, 0.3002, 0.4044], ["Si", 0.5387, 0.1209, 0.9245], ["Si", 0.6721, 0.3158, 0.0579], ["O", 0.6321, 0.8474, 0.5788], ["O", 0.2526, 0.8584, 0.8883], ["Si", 0.7328, 0.1767, 0.6531], ["Ti", 0.9118, 0.8524, 0.3134], ["Ti", 0.0022, 0.1491, 0.5868], ["Ti", 0.9184, 0.2843, 0.7971], ["O", 0.5978, 0.3653, 0.1624], ["O", 0.4694, 0.7993, 0.9211], ["O", 0.7624, 0.6116, 0.0502], ["O", 0.1417, 0.3445, 0.2683]]}, "structure_after_r2scan": {"lattice_angstrom": [[11.93, -0.168, -0.257], [-0.168, 11.638, -0.174], [-0.257, -0.174, 11.823]], "sites_fractional": [["Ti", 0.7916, 0.4849, 0.6077], ["Si", 0.7304, 0.8791, 0.1361], ["Si", 0.9039, 0.2222, 0.0502], ["Si", 0.0476, 0.2467, 0.2822], ["Ti", 0.4015, 0.2405, 0.4569], ["O", 0.215, 0.9386, 0.3759], ["O", 0.087, 0.5259, 0.4916], ["N", 0.4537, 0.9392, 0.7482], ["Ti", 0.028, 0.5361, 0.668], ["O", 0.3205, 0.737, 0.7306], ["O", 0.6014, 0.7666, 0.3693], ["N", 0.0554, 0.0076, 0.5065], ["Si", 0.139, 0.9227, 0.5867], ["O", 0.6461, 0.2823, 0.6474], ["O", 0.4616, 0.036, 0.9934], ["O", 0.9489, 0.2846, 0.3635], ["O", 0.0976, 0.7931, 0.1142], ["O", 0.6646, 0.7775, 0.768], ["O", 0.9071, 0.5874, 0.5632], ["Si", 0.1011, 0.0157, 0.371], ["O", 0.2066, 0.012, 0.1586], ["Ti", 0.3536, 0.7127, 0.5694], ["Si", 0.0629, 0.6956, 0.2055], ["Si", 0.5232, 0.2734, 0.7062], ["O", 0.4372, 0.6817, 0.2382], ["O", 0.4332, 0.2081, 0.6137], ["Ti", 0.8195, 0.6497, 0.4363], ["N", 0.1126, 0.029, 0.9675], ["O", 0.2658, 0.1011, 0.7924], ["Si", 0.2648, 0.3322, 0.2158], ["O", 0.6696, 0.0611, 0.6457], ["Ti", 0.1582, 0.7712, 0.7457], ["Ti", 0.6507, 0.9316, 0.7342], ["O", 0.3075, 0.3517, 0.4884], ["O", 0.6095, 0.2037, 0.0173], ["N", 0.0283, 0.17, 0.7417], ["N", 0.4968, 0.1824, 0.8099], ["Ti", 0.4689, 0.8876, 0.0445], ["N", 0.0631, 0.6548, 0.7649], ["Ti", 0.6318, 0.6973, 0.634], ["O", 0.4846, 0.4046, 0.7254], ["Ti", 0.6815, 0.552, 0.9199], ["N", 0.0947, 0.9216, 0.7205], ["Si", 0.5046, 0.0226, 0.343], ["Ti", 0.1708, 0.3981, 0.5351], ["N", 0.8468, 0.1868, 0.5539], ["O", 0.7597, 0.0046, 0.2063], ["O", 0.753, 0.2, 0.3391], ["N", 0.488, 0.6298, 0.6461], ["Ti", 0.121, 0.0541, 0.8128], ["Si", 0.5216, 0.7901, 0.259], ["O", 0.7968, 0.5887, 0.2872], ["O", 0.5353, 0.5704, 0.8823], ["N", 0.0059, 0.1976, 0.1498], ["O", 0.0881, 0.2655, 0.5372], ["O", 0.7997, 0.2105, 0.7771], ["Si", 0.8353, 0.2676, 0.4339], ["Ti", 0.5193, 0.2745, 0.2597], ["O", 0.6451, 0.0313, 0.8853], ["O", 0.6757, 0.5386, 0.7417], ["N", 0.8249, 0.7893, 0.1902], ["O", 0.9999, 0.9728, 0.2851], ["O", 0.6792, 0.4057, 0.9567], ["N", 0.9086, 0.431, 0.716], ["N", 0.5576, 0.12, 0.2489], ["Ti", 0.1401, 0.6626, 0.4339], ["O", 0.391, 0.8411, 0.4934], ["O", 0.4477, 0.905, 0.2863], ["Si", 0.6917, 0.0816, 0.2952], ["Ti", 0.3877, 0.077, 0.7164], ["Si", 0.325, 0.958, 0.4627], ["N", 0.6405, 0.9935, 0.396], ["O", 0.8514, 0.1041, 0.9864], ["N", 0.8104, 0.8171, 0.44], ["O", 0.2378, 0.2615, 0.0981], ["O", 0.3345, 0.8494, 0.0895], ["O", 0.8008, 0.2907, 0.1047], ["Si", 0.831, 0.644, 0.1672], ["Ti", 0.3219, 0.5952, 0.2929], ["Si", 0.3776, 0.8377, 0.8199], ["Ti", 0.1429, 0.1291, 0.0896], ["O", 0.1592, 0.444, 0.6769], ["N", 0.1711, 0.7766, 0.5635], ["O", 0.8021, 0.9558, 0.7966], ["O", 0.1271, 0.1474, 0.337], ["O", 0.3312, 0.4541, 0.2172], ["N", 0.2992, 0.6129, 0.4538], ["N", 0.4071, 0.071, 0.4295], ["O", 0.2683, 0.9954, 0.5845], ["O", 0.7914, 0.3897, 0.4798], ["O", 0.954, 0.2996, 0.9495], ["N", 0.1795, 0.639, 0.265], ["Si", 0.6768, 0.8629, 0.4461], ["Si", 0.7785, 0.0028, 0.922], ["Si", 0.5305, 0.5349, 0.7446], ["Ti", 0.1926, 0.8959, 0.0489], ["N", 0.009, 0.7326, 0.3402], ["O", 0.7605, 0.8989, 0.0065], ["O", 0.9622, 0.6142, 0.1428], ["O", 0.3625, 0.2533, 0.2815], ["N", 0.706, 0.6056, 0.5277], ["N", 0.5925, 0.8357, 0.1438], ["O", 0.5322, 0.3026, 0.4115], ["Si", 0.5458, 0.1182, 0.9253], ["Si", 0.6745, 0.319, 0.0634], ["O", 0.6318, 0.8484, 0.5754], ["O", 0.2534, 0.8567, 0.8797], ["Si", 0.7415, 0.1802, 0.6516], ["Ti", 0.9103, 0.8495, 0.3199], ["Ti", 0.0041, 0.1483, 0.5868], ["Ti", 0.9319, 0.2898, 0.7962], ["O", 0.6031, 0.3651, 0.1681], ["O", 0.4669, 0.7981, 0.9172], ["O", 0.7512, 0.6102, 0.0512], ["O", 0.1472, 0.3486, 0.2824]]}, "run_times": ["r²SCAN and HSE06 on the channel's crystal in our DFT code (8 atoms): 85 s on 16 vCPUs (Intel Xeon).", "melt, quench and vibrations of the glass with PET-MAD, 6 runs (115 atoms): 1,496 to 3,101 s each on 4 vCPUs (AMD EPYC).", "r²SCAN relaxation of the glass in our DFT code, 6 runs (115 atoms): 349 to 1,073 s each on 16 vCPUs (Intel Xeon).", "levels of the glass in our DFT code, once with HSE06 and twice with dielectric-dependent PBE0, 6 runs (115 atoms): 582 to 804 s each on 16 vCPUs (Intel Xeon).", "melt and quench of the insulator on the channel with PET-MAD, 10 runs (241 atoms): 625 to 1,534 s each on 16 vCPUs (AMD EPYC, Intel Xeon).", "r²SCAN relaxation of the stack in our DFT code, 10 runs (241 atoms): 265 to 491 s each on 16 vCPUs (Intel Xeon)."]}